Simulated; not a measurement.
{"formula": "Rb2Y2USe6", "space_group": "C2/m", "property": "relaxed structure and formation energy", "method": {"name": "r²SCAN+rVV10", "program": "dft", "known_error": "On compounds of Pa to Cm in our tests, with or without rVV10, it missed over 50 measured formation enthalpies by 0.07 to 0.08 eV per atom and 147 volumes by 2.2% on average. Its competing phases and elements may have used any of our builds. Put on one zero, their energies agreed within 0.13 meV per atom in nine of ten, but about one magnetic run in fifty ended in another state."}, "notes": ["A learned potential took the relaxation's first steps, and DFT finished it. No distortion of lower symmetry was looked for, except any that an order of spins or orbitals brings, so the crystal may be unstable against one.", "In our tests the cohesive energies of 22 transition metals missed by 0.4 eV per atom on average, and a compound carries its elements' errors in proportion.", "In our tests the cohesive energies of Th to Cm missed by up to 1 eV per atom.", "A label such as Se1 counts that element's sites, in the structure's order.", "The formation energy is relative to bcc Rb, hcp Y (ferromagnetic in r²SCAN+rVV10, unlike the real metal; the moments lower that metal by about 40 meV per Y atom), α-U and trigonal Se.", "A partly filled 5f shell has several states in r²SCAN, and a calculation can end in one that is up to 0.1 eV per atom above the lowest, with another gap and another ranking of the magnetic orders.", "The moments on uranium are the spins alone, without the orbital moment, which opposes the spin and is usually as large or larger. The real moments on uranium, and their order, may be quite different, or they may vanish.", "Uranium has no stable isotope, so this crystal is radioactive.", "r²SCAN+rVV10 can choose the wrong magnetic order, or give one to a crystal that really has none."], "caution": "Some of these results are doubtful; see the notes after them.", "values": {"formation_energy_eV_per_atom": -1.899, "cohesive_energy_eV_per_atom": 4.86, "band_gap_eV": 0.8, "gap_is_direct": false, "least_direct_gap_eV": 0.87, "density_g_per_cm3": 4.88, "volume_Å3_per_atom": 32.83, "magnetic_order": "ferromagnetic", "kind_of_order_is_decided_in_this_method": false, "net_moment_μB_per_formula_unit": 2.0, "dimensions_of_bonding": 3, "is_polar": false, "nearest_neighbours_Å": {"U–Se": 2.85, "Y–Se": 2.87, "Rb–Se": 3.43}, "neighbours": {"Rb": "6 Se (4 at 3.43 and 2 at 3.44 Å)", "Y": "6 Se at 2.87 Å [YSe₆ octahedron, angles 86 to 93°]", "U": "6 Se at 2.85 Å [USe₆ octahedron, angles 87 to 93°]", "Se1": "1 U at 2.85 Å, 2 Y at 2.87 Å and 2 Rb at 3.43 Å", "Se2": "1 U at 2.85 Å, 2 Y at 2.87 Å and 2 Rb at 3.43 and 3.44 Å"}}, "structure": {"cell": {"a": 7.194, "b": 12.496, "c": 8.396, "beta": 106.87}, "sites": [["Rb", "4g", 0, 0.1678, 0], ["Y", "4h", 0, 0.3331, 0.5], ["U", "2c", 0, 0, 0.5], ["Se", "4i", 0.2653, 0, 0.306], ["Se", "8j", 0.2309, 0.1656, 0.6945]], "relaxed_in": "r²SCAN+rVV10", "before_relaxation": {"source": "a calculated one from the Alexandria database", "space_group": "C2/m", "cell": {"a": 7.257, "b": 12.538, "c": 8.554, "beta": 106.68}, "sites": [["Rb", "4g", 0, 0.1685, 0], ["Y", "4h", 0, 0.3333, 0.5], ["U", "2c", 0, 0, 0.5], ["Se", "4i", 0.2639, 0, 0.3091], ["Se", "8j", 0.2295, 0.1646, 0.6916]]}}, "notes_on_the_results": {"notes": ["Another state ties with parallel spins, which are shown by convention.", "Through its 6 Se, Y shares edges with 3 Y and 3 U. Through its 6 Se, U shares edges with 6 Y. That count leaves out Rb.", "No energy above the hull was calculated in this method.", "The magnetic order is undecided, since the lowest states are too close to rank with confidence. The spins lie 7.2 Å or more apart and hardly couple, so they would be paramagnetic at all but the lowest temperatures.", "The gap depends on the order: in r²SCAN+rVV10 and on the same k-points, another state, with opposed spins and no net moment, has a gap that is 0.14 eV wider.", "An order of the f orbitals strains the crystal by up to 0.3%, which is averaged out in the structure that is given.", "The band gap is indirect, from Γ to the zone-boundary point k = (0.5, 0.5, −0.5). Both edges of the gap belong to the majority spin. The least direct gap within one spin lies at the zone-boundary point k = (0.5, 0.5, −0.5). r²SCAN puts the filled 5f levels of uranium too high and the empty ones too low, so the real gap may be much wider than r²SCAN's. Here k is in the reciprocal axes of the conventional cell.", "The ground state has less symmetry than the structure that is given, so an edge may lie at only some of the k-points that this structure makes equivalent.", "The f electrons can settle in several states here, and a plain start needn't reach the lowest. So after a first relaxation and search of the magnetic orders, the DFT code searched for it, on coarse settings and with no symmetry imposed. The r²SCAN+rVV10 structure and order were then found again, starting from that search's orbitals, which have less symmetry than the structure that is given, as the final ones may. A lower state may still exist, as in a larger cell. Each search of the orbitals was also tried with a negligible U, of 10⁻⁶ eV, which can change where it ends. The crystal isn't compared with competing phases, since their orbitals weren't searched in that way. The ground state wasn't run with spin–orbit coupling."]}, "run_times": {"relaxation_and_ground_state": ["The learned potential PET-OMat, first guess at the structure, which DFT may not use (11 atoms): 10 s on 4 vCPUs (AMD EPYC).", "r²SCAN+rVV10 single point, 6 runs (11 atoms): from 10 s (40 k-points, light settings) to 54 s (40 k-points, spin-polarised, light settings) on 4 vCPUs, summing to 2.6 min.", "r²SCAN+rVV10 single point, 8 runs (spin-polarised): from 11 s (22 atoms, 20 k-points, light settings) to 1.9 min (22 atoms, 72 k-points) on 16 vCPUs (AMD EPYC), summing to 4.5 min.", "r²SCAN+rVV10 relaxation, 3 runs (11 atoms, spin-polarised): from 2.0 min (48 k-points, 6 steps) to 12 min (120 k-points, 2 steps) on 16 vCPUs, summing to 17 min.", "r²SCAN+rVV10 relaxation, 2 runs (11 atoms, 48 k-points, spin-polarised, 5 steps): 11 to 17 min each on 4 vCPUs (Intel Xeon).", "r²SCAN+rVV10 search for the lowest filling of the orbitals, 6 runs (spin-polarised, light settings): from 47 s (11 atoms, 8 k-points) to 7.5 min (22 atoms, 4 k-points) on 4 vCPUs (Intel Xeon), summing to 20 min.", "r²SCAN+rVV10 single point, 17 runs: from 51 s (11 atoms, 48 k-points, spin-polarised, light settings) to 32 min (22 atoms, 32 k-points, spin-polarised) on 4 vCPUs (Intel Xeon), summing to 82 min.", "r²SCAN+rVV10 single point (22 atoms, 60 k-points, spin-polarised): 4.5 min on 16 vCPUs (Intel Xeon).", "r²SCAN+rVV10 single point with band energies (11 atoms, 120 k-points, bands at 196 k-points, spin-polarised): 2.4 min on 16 vCPUs (Intel Xeon).", "r²SCAN+rVV10 single point with band energies (11 atoms, 120 k-points, bands at 14 k-points, spin-polarised): 5.5 min on 4 vCPUs (Intel Xeon).", "Together these used 17 vCPU-hours."]}}